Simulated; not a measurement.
{"formula": "VSiF6", "space_group": "R-3", "property": "dielectric response", "method": {"name": "r²SCAN+U (U = 1 eV on V) finite displacements for the vibrations and the Born charges, by forces and Berry phases, and HSE06 perturbation theory for the electronic permittivity, at 0 K, in its magnetic order", "program": "dft", "known_error": "In our tests of this method on magnetic insulators in which HSE06 gave a value, most of them with a U, the electronic permittivity was typically 5% from the measured one (12 crystals, whose mean errors reached 10%), and the static one typically 7% (15, many measured at room temperature, whose mean errors reached 21%)."}, "notes": ["Perturbation theory here doesn't take r²SCAN with spin, so the electronic permittivity is HSE06's, on the same structure.", "The indices and the reflectance, at normal incidence, hold well below the gap and above the vibrations, and the polarisability is by Clausius and Mossotti's relation. A single permittivity is a mean over directions, and the single index and the reflectance follow from the mean electronic permittivity. The principal indices are listed lowest first, and the birefringence is their spread.", "Tensors have x along a and y in the plane of a and b, and a Born tensor is that of the atom at its site's listed position, with a row for each direction of the field.", "The listed frequencies are harmonic, at Γ and transverse, with each degenerate set given once. Stability away from Γ wasn't calculated.", "The remaining notes are on the crystal's structure and ground state.", "In our tests on five chlorides and bromides, the gap in r²SCAN with a U was up to 1.5 eV too narrow. We have tested no fluoride, whose gap may be several eV too narrow.", "r²SCAN+U can choose the wrong magnetic order, or give one to a crystal that really has none."], "caution": "The crystal's structure or ground state is in some doubt; see the notes after the results.", "values": {"static_permittivity": 4.14, "electronic_permittivity": 2.07, "ionic_permittivity": 2.07, "refractive_index": 1.44, "principal_refractive_indices": [1.436, 1.436, 1.442], "birefringence": 0.006, "reflectance_below_the_gap": 0.032, "electronic_polarisability_Å3_per_formula_unit": 5.77, "static_permittivity_tensor": [[4.02, 0, 0], [0, 4.02, 0], [0, 0, 4.36]], "electronic_permittivity_tensor": [[2.06, 0, 0], [0, 2.06, 0], [0, 0, 2.08]], "born_charges_e": [{"site": "V", "mean": 2.19, "tensor": [[2.17, -0.1, 0], [0.1, 2.17, 0], [0, 0, 2.23]]}, {"site": "Si", "mean": 3.77, "tensor": [[3.73, 0.32, 0], [-0.32, 3.73, 0], [0, 0, 3.86]]}, {"site": "F", "mean": -0.99, "tensor": [[-0.69, 0.01, 0.04], [0.08, -1.27, -0.5], [0.05, -0.5, -1.01]]}], "infrared_active_frequencies_cm-1": [241, 243, 302, 340, 488, 507, 702, 710], "permittivity_that_each_adds": [0.25, 0.23, 0.43, 0.22, 0.01, 0.13, 0.52, 0.28], "other_optical_frequencies_cm-1": [133, 198, 391, 408, 515, 704], "highest_polar_longitudinal_frequency_cm-1": 855}, "structure": {"cell": {"a": 4.933, "c": 13.118}, "sites": [["V", "3a", 0, 0, 0], ["Si", "3b", 0, 0, 0.5], ["F", "18f", 0.027, 0.2925, 0.5744]], "relaxed_in": "r²SCAN+U (U = 1 eV on V)", "starting_structure": "a calculated one from the Alexandria database"}, "ground_state": {"method": "r²SCAN+U", "program": "dft", "energy_above_hull_meV_per_atom": 0, "magnetic_order": "ferromagnetic", "kind_of_order_is_decided_in_this_method": false}, "notes_on_the_results": {"notes": ["Of the 2.07 that the ions add to the mean permittivity, 0.52 comes from the vibration at 702 cm⁻¹ (kinetic energy 52% Si and 48% F), 0.43 from that at 302 cm⁻¹ (53% F and 43% V) and 0.28 from that at 710 cm⁻¹ (55% Si and 44% F). The lowest vibration that adds 0.1 or more is at 241 cm⁻¹ (58% F and 41% V), and adds 0.25. The polar vibrations' mean frequency, weighted by what each adds and taken over inverse squares, is 350 cm⁻¹.", "The lowest optical vibration's kinetic energy is 100% F, and the highest one's 55% Si and 44% F.", "The structure's symmetry forbids piezoelectricity.", "For comparison, the crystal was relaxed again and calculated wholly in PBEsol, with a U of 2.4 eV on V. Its volume there is 2.5% larger. Its gap on the k-mesh is then 3.41 eV. That gives a mean electronic permittivity of 2.19 and a static one of 4.37, with the lowest vibration at 115 cm⁻¹. That relaxation, and any run in PBEsol with phonons or Berry phases, count in this record's times, but not in its values.", "The remaining notes are on the crystal's structure and ground state.", "The magnetic order is undecided, since the lowest states are too close to rank with confidence.", "The gap depends on the order: in r²SCAN+U and on the same k-points, another state, with opposed spins and no net moment, has a gap that is 0.12 eV wider."]}, "run_times": {"this_property": ["r²SCAN+U finite-difference Γ-point phonons with their ground state (8 atoms, 100 k-points, spin-polarised): 18 s on 16 vCPUs (AMD EPYC).", "r²SCAN+U single point with Berry-phase polarisation, 9 runs (8 atoms, 5×5×5 k-mesh, spin-polarised): 6 to 35 s each on 4 vCPUs, summing to 3.0 min.", "HSE06 single point (8 atoms, 3×3×3 k-mesh, spin-polarised): 6 s on 16 vCPUs (Intel Xeon).", "HSE06 DFPT permittivity and Born charges with their ground state (8 atoms, 3×3×3 k-mesh, further k-points of its own for the field's response, spin-polarised): 43 s on 16 vCPUs (AMD EPYC).", "PBEsol+U single point, 2 runs (8 atoms, spin-polarised): 5 s (100 k-points) and 10 s (432 k-points) on 4 vCPUs (AMD EPYC).", "PBEsol+U relaxation (8 atoms, 100 k-points, spin-polarised, 6 steps): 11 s on 4 vCPUs (AMD EPYC).", "PBEsol+U single point with band energies, 3 runs (8 atoms, 432 k-points, spin-polarised): from 12 s (bands at 30 k-points) to 21 s (bands at 146 k-points) on 4 vCPUs (AMD EPYC), summing to 48 s.", "PBEsol+U DFPT Γ-point phonons, permittivity and Born charges with their ground state (8 atoms, 98 k-points, further k-points of its own for the field's response, spin-polarised): 17 s on 16 vCPUs (AMD EPYC).", "Together these used 39 vCPU-minutes."]}}